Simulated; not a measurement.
{"film": "amorphous In–Zn oxide (In:Zn = 5:1)", "defect": "one added H", "method": "Plane-wave PAW DFT in VASP 6.6.1, with the potentials In_d, Ga_d_GW, Zn, O and H, at 450 eV, in a periodic amorphous cell of about 72 metal atoms, made self-consistent at the one k-point (¼, ¼, ¼). Each run begins with a rough one in PBEsol, which in a charged cell gives a BRMIX warning, as it starts from neutral atoms. Every run is a single point at a structure that r²SCAN relaxed in our DFT code, in a cell that a learned potential had quenched. A defect's structure is a minimum from a search about one site. It needn't be the lowest there, nor its charge the stable one. The cell has one defect for about 100 O, and a uniform background cancels any charge. Its O are matched to the perfect film's by the least movement, which also names any vacant site, and a distance from the defect is from the nearest of that site and its H. r²SCAN and LAK are meta-GGAs, and HSE06 is a screened hybrid. A quadrupole coupling, as NMR sees it, is C_Q = eQV_zz/h, where V_zz is the largest principal value in size of the electric field gradient at the nucleus, with the atoms at rest and no spin. η is that tensor's asymmetry, from 0 to 1, and near 1 the sign of C_Q means little. Q is 2.85783 for ²H, −25.58 for ¹⁷O, 772 for ¹¹⁵In, 107 for ⁷¹Ga and 122 for ⁶⁷Zn, in mb (Pyykkö, Mol. Phys. 116, 1328, 2018), the last good to 8%. The cores are frozen, so their polarisation is left out. The atoms described are any H, any hydroxyl's O, the nearest metal to any H on metal and, where electrons are trapped, the nearby metal or pair of metals whose spheres gain most s electrons in r²SCAN. Beside an H, those must also match the metals that hold the electrons in our DFT code. If that leaves no O or no metal, the most changed one is added, which is that within 4 Å whose 1s level the defect moves most, up or down. In, Ga and Zn count as bonded to O within 2.65, 2.35 and 2.5 Å, and to H within 2.45, 2.2 and 2.25, and H to O within 1.3.", "film's_making": "The film is modelled by 7 cubic, periodic and stoichiometric cells of 174 atoms, with no surface and no hydrogen of their own. A learned potential cooled each from a melt, at 30 K/ps from 1,900 to 700 K, at no pressure. Most compositions were cooled more slowly, but those like this one then tend to crystallise. 1 more of this film's cells was dropped for beginning to crystallise. r²SCAN relaxed the cells to zero pressure, though a cube keeps a shear stress of about 1 GPa, and aged them: it put a vacancy (neutral, and +2) or a proton at each O, or a hydride beside each metal atom, relaxed, undid that and relaxed again, and kept any form that was over 0.04 eV lower with no O–O or metal–metal bond. A wider search can still find lower ones. A sputtered or ALD film isn't made so, and its structure may differ.", "known_errors": "Against PySCF's r²SCAN with all electrons in 11 small molecules, the gradients at In, Ga and Zn were on average 10 to 12% too small with the usual potentials, and 2 to 4% with semicore ones, which free the next s and p shells. With either they were about 4% too small at O, and 3% too large at H. In four cells of amorphous InGaZnO₄, semicore potentials raised In's by 10%, Ga's by 9% and Zn's by 4%. No value here is corrected for that. In five defects' cells with the usual potentials, a cutoff of 600 eV or four k-points moved an element's in r²SCAN by under 1% on average. No larger cell was tried, and no second code has repeated a film.", "lab_check": "Against seven measured couplings of Zn, Ga and O in crystalline oxides and hydroxides, r²SCAN's median miss was 20%, which misses our bar of 15%, LAK's 20% and HSE06's 18%. r²SCAN's were 20 to 26% too small at three Ga, 43% at the one Zn, and up to 17% too large at three O. With semicore potentials, which we tried afterwards, its median miss was 18%. We found none at In or H, or in a film.", "series": "Quadrupole couplings: added H atoms in amorphous In–Zn oxide (In:Zn = 5:1)", "cell": {"name": "cell 5, site 143", "atoms_with_no_defect": "In60 Zn12 O102", "side_Å": 13.24, "film's_density_g/cm³": 6.63}, "charge": "−1", "hydrogen_is": "H on metal", "atoms_within_4_Å_of_the_defect_or_described_below,_by_their_numbers_in_this_cell,_xyz_in_Å": "H 174: 0.00 0.00 0.00; Zn 60: -1.39 -0.45 0.85; In 48: -0.63 1.51 -1.11; Zn 71: 0.81 -0.82 -2.17; O 102: -1.11 -0.35 -2.29; O 143: 1.45 -2.03 -0.71; O 155: -2.36 1.17 0.25; O 98: 2.22 0.15 1.49; O 92: 0.67 2.73 0.10; O 127: -0.95 -0.37 2.69; O 131: 1.16 1.12 -2.39; O 75: -1.81 -2.34 0.29; Zn 67: 2.94 -1.14 0.24; In 38: 0.14 -3.26 0.51; In 3: 1.09 -0.78 3.03; In 15: 2.50 2.12 1.05; In 6: -2.32 -2.15 -1.89; O 163: 1.06 -2.75 2.29", "about_this_form": ["This form came from a search for H on metal, which usually isn't the lowest at this charge: in r²SCAN a hydroxyl beside a metal–metal bond is often lower."], "nuclei": [{"nucleus": "²H of atom 174", "is": "an H on metal", "neighbours_(and_how_many_O_each_metal_has)": "Zn at 1.69 Å (3 O), In at 1.98 Å (5 O); nearest O at 2.57 and 2.60 Å", "C_Q_MHz": {"r²SCAN": 0.036, "LAK": 0.038, "HSE06": 0.038}, "η": {"r²SCAN": 0.84, "LAK": 0.86, "HSE06": 0.82}}, {"nucleus": "¹⁷O of atom 102", "is": "the most changed O within 4 Å", "neighbours_(and_how_many_O_each_metal_has)": "Zn at 1.94 Å (4 O), Zn at 1.98 Å (4 O), In at 2.21 Å (6 O), In at 2.26 Å (5 O)", "from_the_defect_Å": 2.57, "in_the_perfect_film": "Zn at 1.97 Å (4 O), Zn at 2.01 Å (4 O), In at 2.20 Å (5 O), In at 2.21 Å (6 O)", "moved_from_there_Å": 0.14, "in_the_perfect_film_in_r²SCAN": {"C_Q_MHz": 1.76, "η": 0.69}, "C_Q_MHz": {"r²SCAN": -1.96, "LAK": -1.95, "HSE06": -2.01}, "η": {"r²SCAN": 0.28, "LAK": 0.19, "HSE06": 0.34}}, {"nucleus": "⁶⁷Zn of atom 60", "is": "the nearest metal to an H on metal", "neighbours": "O at 1.89, 1.98 and 2.02 Å; H at 1.69 Å; nearest metal In at 2.88 Å", "from_the_defect_Å": 1.69, "in_the_perfect_film": "O at 1.89, 1.98, 2.03 and 2.15 Å; nearest metal In at 3.19 Å", "moved_from_there_Å": 0.92, "in_the_perfect_film_in_r²SCAN": {"C_Q_MHz": 23.6, "η": 0.5}, "C_Q_MHz": {"r²SCAN": 14.9, "LAK": 14.8, "HSE06": 14.8}, "η": {"r²SCAN": 0.79, "LAK": 0.82, "HSE06": 0.85}}], "other_atoms_within_4_Å": {"columns": "the atom (and its neighbours), its distance from the defect in Å, C_Q in MHz in the perfect film in r²SCAN, the same here in r²SCAN, LAK and HSE06, and η here in r²SCAN", "rows": ["In 48 (5 O and 1 H, was 5 O) 1.98 102 -130 -131 -139 0.23", "Zn 71 (4 O) 2.46 -20.2 -18.1 -18.4 -18.7 0.50", "O 143 (In2Zn2) 2.60 -1.46 -1.41 -1.38 -1.46 0.53", "O 155 (In3Zn) 2.64 1.86 -1.51 -1.43 -1.56 0.88", "O 98 (In2Zn) 2.68 5.16 5.86 5.46 6.15 0.35", "O 92 (In3) 2.81 4.28 4.62 4.27 4.89 0.66", "O 127 (In2Zn) 2.87 5.01 4.09 3.73 4.36 0.44", "O 131 (In3Zn) 2.88 2.31 2.20 2.08 2.36 0.63", "O 75 (In2Zn2) 2.97 2.25 1.03 1.00 1.16 0.53", "Zn 67 (4 O) 3.16 13.7 -10.3 -10.4 -10.7 0.70", "In 38 (5 O) 3.31 122 112 110 116 0.21", "In 3 (6 O) 3.32 -105 123 122 128 0.86", "In 15 (5 O) 3.44 194 193 191 202 0.62", "In 6 (6 O) 3.68 175 158 157 167 0.93", "O 163 (In3) 3.73 3.97 3.98 3.65 4.26 0.53"]}, "run_times": ["r²SCAN ground state, with core levels and field gradients, in VASP, 2 runs (174 to 175 atoms): 475 to 653 s each on 16 vCPUs (AMD EPYC).", "LAK ground state, with core levels and field gradients, in VASP (175 atoms): 691 s on 16 vCPUs (AMD EPYC).", "HSE06 ground state, with core levels and field gradients, in VASP (175 atoms): 4,284 s on 16 vCPUs (AMD EPYC)."]}